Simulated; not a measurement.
{"formula": "NaCuTeSe3", "space_group": "P2_1/m", "property": "plasma frequency and Fermi velocity", "method": {"name": "r²SCAN+rVV10", "program": "The DFT code and BoltzTraP2 26.3.1", "known_error": "In our tests on 28 metals, its plasma frequencies missed the measured ones by 13% in the median and were mostly too high, most of all in the magnets Fe and FeSn, at 1.7 and 2.6 times the measured."}, "notes": ["The sums over the Fermi surface are at 300 K, without spin–orbit coupling. The plasma frequency is Drude's, unscreened. All electrons are taken to have one mean free path λ, which isn't calculated. Correlations that make electrons heavier are left out.", "The remaining notes are on the crystal's structure and ground state.", "r²SCAN+rVV10 puts Cu's and Ag's filled d levels too high, so such a compound's gap is typically 0.6 to 1.1 eV too narrow, and can close."], "caution": "Some of these results are doubtful; see the notes after them.", "structure": {"cell": {"a": 8.609, "b": 3.991, "c": 8.542, "beta": 102.97}, "sites": [["Na", "2e", 0.2449, 0.25, 0.1836], ["Cu", "2e", 0.5742, 0.25, 0.0706], ["Te", "2e", 0.1588, 0.25, 0.6697], ["Se", "2e", 0.4826, 0.25, 0.7777], ["Se", "2e", 0.8146, 0.25, 0.5559], ["Se", "2e", 0.8763, 0.25, 0.1103]], "relaxed_in": "r²SCAN+rVV10", "starting_structure": "a calculated one from the Alexandria database"}, "values": {"plasma_frequency_eV": 0.97, "rms_fermi_velocity_1e5_m_per_s": 2.3, "resistivity_times_mean_free_path_1e-16_ohm_m2": 157, "lowest_plasma_frequency_eV": 0.28, "highest_plasma_frequency_eV": 1.5, "resistivity_times_mean_free_path_along_best_axis_1e-16_ohm_m2": 66.3, "resistivity_times_mean_free_path_along_worst_axis_1e-16_ohm_m2": null}, "ground_state": {"method": "r²SCAN+rVV10", "program": "dft", "energy_above_hull_meV_per_atom": 74, "magnetic_order": "none"}, "notes_on_the_results": {"notes": ["The plasma frequency is 1.50 eV along b, 0.71 at 4° from c and 0.28 at 4° from the normal to the bc plane, with a root mean square of 0.97. On their own k-mesh, these sums have 0.16 states per eV and atom at the Fermi level.", "The resistivity times λ is 66.3 × 10⁻¹⁶ Ω m² along b, 297 at 4° from c and 1600 at 4° from the normal to the bc plane, with a harmonic mean of 157. A product of over 999 isn't given as a value, since it is only rough, and the k-mesh's noise can make it far too low.", "These figures aren't quite converged: between the two densest k-meshes that were used, the lowest, the middle and the highest plasma frequency differ by 0.01, 0.02 and 0.08 eV, and their root mean square by 5%.", "A check of the slopes at some points suggests that the interpolation makes the plasma frequency about 4% too low.", "In this method it has few carriers, whose number rests on a slight overlap of the bands, so these figures are only rough."]}, "run_times": {"this_property": ["r²SCAN+rVV10 single point with band energies, 20 runs (12 atoms, 150 k-points): from 20 s (bands at 88 k-points) to 2.5 min (bands at 1,441 k-points) on 16 vCPUs, summing to 23 min.", "BoltzTraP2, band interpolation and Boltzmann transport, 4 runs (12 atoms, 4 bands): from 3 s (88 irreducible k-points) to 9 s (1,510 irreducible k-points) on 4 vCPUs (AMD EPYC), summing to 18 s.", "BoltzTraP2, band interpolation and Boltzmann transport, 2 runs (12 atoms, 4 bands): 30 s (4,076 irreducible k-points) and 7.0 min (11,526 irreducible k-points) on 32 vCPUs (AMD EPYC).", "Together these used 10 vCPU-hours."]}}